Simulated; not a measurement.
{"formula": "CaGa2GeO6", "space_group": "C2/c", "property": "refractive index and optical absorption", "method": {"name": "r²SCAN by independent particles, moved to HSE06's gap, without excitons, local fields, phonons or spin–orbit coupling", "program": "dft", "known_error": "In our tests on 54 crystals with direct gaps over 1.2 eV, it missed the refractive index measured below the gap by 3% on average, while Abbe numbers were about a quarter too high, and absorption near the edge was often only half the measured."}, "notes": ["The remaining notes are on the crystal's structure and ground state.", "The gap in r²SCAN is typically 20 to 30% too narrow, by our tests."], "values": {"refractive_index_at_long_wavelengths": 1.75, "electronic_permittivity": 3.05, "refractive_index_at_589_nm": 1.77, "refractive_index_at_589_nm_by_polarisation": {"at 6° from a": 1.75, "along b": 1.76, "nearly perpendicular to the ab plane": 1.8}, "birefringence_at_long_wavelengths": 0.049, "birefringence_at_589_nm": 0.05, "abbe_number": 45, "onset_of_direct_absorption_at_1_per_μm_eV": 4.73, "onset_above_band_gap_eV": 0.16, "onset_of_direct_absorption_at_10_per_μm_eV": 5.72, "direct_absorption_at_589_nm_per_μm": 0, "efficiency_of_an_ideal_solar_cell_0.5_μm_thick_by_direct_absorption_percent": 0.0}, "structure": {"cell": {"a": 8.932, "b": 10.875, "c": 5.921, "beta": 115.54}, "sites": [["Ca", "4e", 0, 0.1043, 0.25], ["Ga", "8f", 0.132, 0.4216, 0.1642], ["Ge", "4e", 0, 0.8087, 0.25], ["O", "8f", 0.0987, 0.2581, 0.0459], ["O", "8f", 0.1221, 0.4402, 0.4727], ["O", "8f", 0.1279, 0.084, 0.6896]], "relaxed_in": "r²SCAN", "starting_structure": "a calculated one from the Alexandria database"}, "ground_state": {"method": "r²SCAN", "program": "dft", "energy_above_hull_meV_per_atom": 91, "magnetic_order": "none"}, "notes_on_the_results": {"notes": ["Every transition is moved up by 1.12 eV, which makes the least direct gap 4.61 eV, as in HSE06. The band gap in HSE06 is 4.56 eV, and without phonons nothing is absorbed between the two.", "The transition across r²SCAN's least direct gap, at Γ, is allowed: its Kane energy 2|p|²/m is 1.06 eV, as a mean over polarisations.", "Some polarisation reaches 1 per μm at 4.62 eV, and at 5.05 eV all of them do, a spread of 0.43 eV. The first polarisation lies at 45° from a and the last along b, 90° apart.", "Up to 12 eV, the mean ε₂, smoothed by 0.1 eV, has a peak of 2.8 at 8.7 eV.", "The onsets share the error of HSE06's gap. In our tests on crystals other than halides to which it gave 4 to 6 eV, HSE06 missed 14 measured band gaps by 0.4 eV on average, nearly always too narrow, and 28 edges of absorption by as much, either way."]}, "run_times": {"this_property": ["HSE06 single point with band energies (20 atoms, 24 k-points, bands at 3 k-points): 24 s on 16 vCPUs (AMD EPYC).", "r²SCAN single point with independent-particle optics, 2 runs (20 atoms, 60 k-points): 25 s (1 k-point for the optics, 41 empty bands) and 8.0 min (68 empty bands, k·p interpolation between the k-points) on 4 vCPUs (AMD EPYC).", "Together these used 40 vCPU-minutes."]}}